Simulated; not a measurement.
{"material": "amorphous Si₅₉Al₂₆Mg₁₅ oxide", "family": "silicate glasses and oxynitrides", "design": {"base": "Si", "second": "Al", "second_percent": 26, "third": "Mg", "third_percent": 15, "fourth": null, "fourth_percent": 0, "nitrogen": 0}, "nominal_atomic_percent": {"Al": 9.56, "Mg": 5.51, "O": 63.24, "Si": 21.69}, "method": "One cell of this glass, which learned potentials quenched from the melt and DFT then relaxed. One cell's values scatter about the glass's. Springs kept the hot anions from pairing. So fast a quench leaves more disorder than a real glass has, and the composition may really crystallise or unmix. VASP then calculated the cells in r²SCAN+rVV10 at one k-point, without spin. A cell counts as relaxed if no force is over 0.15 eV/Å. A learned potential proposes how the ions follow a strain or a field, and directions in which it slides are pinned. That can leave one cell's modulus a fifth too high. The moduli are Voigt's averages, an upper bound. Neighbours are counted within 1.32 times the cation's usual distance to its three nearest anions, and their means are over the cations. The mean bond length averages each kind of bond's median. The formation energy is from the elements' crystals and molecules, whose runs had their own cutoff and k-meshes, with no correction. The electrons' responses are plain r²SCAN's. The spectrum is of independent electrons on a finer mesh, with the empty bands raised by HSE06's shift. Tauc's line is fitted where α is 30,000 to 200,000 per cm, and no gap is given where it ends well below the cells' lowest transitions. The index is at 633 nm, from ε∞ in a finite field, with that spectrum's dispersion.", "check_against_measurements": {"summary": "Against measurements on dense films and bulk glasses of oxides and oxynitrides, this method's mean error, and its root-mean-square error in a change, were: density 1% low and 5% (45 cases); Young's modulus 18% low and 21% (29 cases); index 1% high and 3% (34 cases); dielectric constant κ 3% low and 37% (76 cases); Tauc gap 13% low and 23% (31 cases, and 1 with no value). Over amorphous materials of all sorts, they were 1% high and 2% for 50 bond lengths, and 1% high and 13% for 53 coordination numbers. No formation energy or thermal conductivity was compared.", "properties": {"density": {"bar": "met", "least_change_taken_as_resolved": "12%"}, "Young's modulus": {"bar": "missed, with an error in a change of 21% (23% among films), against a bar of 11% and 64% for predicting no change", "least_change_taken_as_resolved": "26%"}, "refractive index": {"bar": "missed, with an error in a change of 4.1% among films, against a bar of 3.5% and 19% for predicting no change", "least_change_taken_as_resolved": "7%"}, "dielectric constant κ": {"bar": "missed, with an error in a change of 37% (45% among films), against a bar of 15% and 90% for predicting no change", "least_change_taken_as_resolved": "57%"}, "Tauc gap": {"bar": "missed, with an error in a change of 23%, against a bar of 9% and 39% for predicting no change", "least_change_taken_as_resolved": "26%"}, "mean bond length": {"bar": "missed, with an error in a change of 2.7% among films, against a bar of 2% and 22% for predicting no change", "least_change_taken_as_resolved": "4%"}, "mean coordination number": {"bar": "missed, with an error in a change of 13% (15% among films), against a bar of 10% and 69% for predicting no change", "least_change_taken_as_resolved": "17%"}}}, "atoms_in_the_cell": {"Al": 8, "Mg": 6, "O": 62, "Si": 22}, "density_g_per_cm3": 2.572, "youngs_modulus_gpa": 80.367, "mean_coordination": 4.167, "mean_bond_length_angstrom": 1.74, "formation_energy_ev_per_atom": -2.994, "bulk_modulus_gpa": 43.193, "shear_modulus_gpa": 33.771, "failures": [], "structure_from_the_learned_potential": {"cubic_cell_side_angstrom": 10.895, "positions_angstrom": {"Al": [[8.139, 8.839, 2.815], [5.264, 3.826, 0.43], [4.522, 2.521, 6.891], [10.385, 6.859, 9.294], [7.239, 6.285, 3.038], [2.339, 7.645, 8.484], [1.303, 0.378, 0.643], [10.014, 2.125, 8.369]], "Mg": [[2.072, 2.108, 4.097], [0.686, 10.037, 8.658], [2.83, 5.561, 10.866], [5.212, 0.458, 0.099], [6.764, 0.378, 8.656], [9.582, 2.973, 5.263]], "O": [[0.626, 1.395, 7.62], [8.855, 0.732, 5.803], [8.495, 5.478, 2.173], [6.475, 6.871, 8.749], [7.413, 9.99, 7.352], [2.762, 6.957, 6.95], [1.372, 3.893, 7.599], [10.352, 10.053, 4.408], [1.717, 8.38, 3.151], [3.021, 10.549, 3.942], [7.014, 4.678, 7.545], [5.195, 4.96, 10.002], [9.361, 1.605, 3.536], [2.235, 5.974, 1.889], [3.746, 5.413, 4.067], [6.71, 7.828, 2.32], [3.83, 10.684, 6.616], [2.642, 9.444, 8.633], [8.044, 3.037, 9.429], [3.706, 2.383, 8.406], [1.561, 9.516, 5.896], [9.111, 2.103, 0.86], [5.009, 3.701, 5.726], [5.446, 7.447, 0.185], [3.91, 8.494, 5.153], [6.818, 3.312, 0.903], [6.305, 2.129, 7.549], [4.28, 4.796, 1.477], [7.003, 0.996, 10.489], [3.573, 6.84, 9.538], [2.112, 1.15, 10.207], [2.881, 2.17, 6.006], [0.636, 7.971, 8.585], [5.823, 9.973, 1.182], [7.83, 10.29, 3.678], [2.512, 3.4, 2.849], [6.34, 5.21, 3.973], [10.37, 3.7, 2.68], [10.709, 3.141, 9.579], [9.11, 0.635, 8.499], [2.35, 3.777, 10.114], [0.716, 7.811, 0.854], [8.071, 6.801, 6.469], [0.813, 5.652, 9.681], [4.949, 10.712, 9.109], [5.2, 6.338, 6.024], [4.101, 8.408, 2.317], [9.44, 5.182, 4.7], [0.17, 10.159, 10.704], [9.085, 5.943, 8.617], [10.179, 9.726, 7.023], [8.964, 2.992, 7.131], [10.483, 7.605, 5.527], [9.463, 9.132, 1.767], [10.875, 6.35, 2.976], [4.785, 8.477, 7.583], [9.502, 7.977, 10.303], [2.558, 10.36, 1.423], [4.376, 2.305, 0.065], [8.366, 7.432, 3.99], [0.568, 2.638, 5.31], [0.54, 1.365, 1.901]], "Si": [[7.5, 3.201, 7.89], [0.995, 4.122, 9.184], [7.663, 6.126, 7.914], [8.81, 10.648, 7.163], [5.226, 6.553, 9.749], [4.103, 9.88, 8.066], [4.17, 7.489, 6.418], [7.733, 2.347, 0.012], [2.893, 9.434, 2.664], [9.063, 0.17, 4.292], [5.462, 8.481, 1.418], [3.085, 9.849, 5.425], [10.333, 8.818, 0.46], [0.012, 9.165, 5.659], [9.121, 6.756, 5.276], [3.147, 2.325, 9.886], [5.084, 5.099, 4.971], [9.796, 5.162, 3.024], [1.157, 7.153, 2.251], [3.199, 4.794, 2.682], [1.424, 2.5, 6.699], [10.076, 2.181, 2.131]]}}, "structure_relaxed_by_dft": {"cubic_cell_side_angstrom": 10.837, "positions_angstrom": {"Al": [[8.048, 8.797, 2.797], [5.241, 3.81, 0.436], [4.501, 2.425, 6.828], [10.325, 6.847, 9.228], [7.201, 6.222, 3.013], [2.318, 7.622, 8.427], [1.29, 0.38, 0.645], [9.963, 2.104, 8.329]], "Mg": [[2.02, 2.015, 4.014], [0.718, 10.046, 8.599], [2.783, 5.547, 10.808], [5.196, 0.457, 0.137], [6.79, 0.344, 8.673], [9.506, 2.968, 5.239]], "O": [[0.626, 1.348, 7.592], [8.786, 0.741, 5.782], [8.453, 5.425, 2.138], [6.458, 6.84, 8.699], [7.36, 9.896, 7.323], [2.722, 6.939, 6.885], [1.341, 3.85, 7.529], [10.318, 10.036, 4.373], [1.683, 8.369, 3.155], [3.025, 10.53, 3.916], [6.967, 4.652, 7.476], [5.191, 4.923, 9.937], [9.279, 1.616, 3.513], [2.209, 5.957, 1.887], [3.717, 5.388, 4.057], [6.65, 7.752, 2.311], [3.896, 10.657, 6.594], [2.649, 9.415, 8.585], [7.97, 3.048, 9.402], [3.681, 2.339, 8.341], [1.588, 9.519, 5.877], [9.105, 2.104, 0.847], [4.978, 3.627, 5.683], [5.395, 7.427, 0.16], [3.924, 8.47, 5.114], [6.786, 3.304, 0.952], [6.277, 2.082, 7.51], [4.248, 4.783, 1.466], [6.989, 0.982, 10.497], [3.54, 6.788, 9.463], [2.078, 1.152, 10.148], [2.859, 2.098, 5.941], [0.624, 7.976, 8.537], [5.806, 9.923, 1.239], [7.758, 10.223, 3.702], [2.482, 3.372, 2.832], [6.312, 5.145, 3.955], [10.363, 3.69, 2.654], [10.648, 3.125, 9.537], [9.02, 0.638, 8.464], [2.347, 3.768, 10.034], [0.691, 7.793, 0.84], [8.035, 6.789, 6.425], [0.814, 5.642, 9.615], [4.967, 10.631, 9.113], [5.17, 6.272, 6.011], [4.054, 8.339, 2.305], [9.391, 5.147, 4.675], [0.142, 10.138, 10.644], [9.059, 5.889, 8.552], [10.132, 9.692, 6.977], [8.927, 2.983, 7.108], [10.458, 7.579, 5.483], [9.377, 9.105, 1.759], [10.802, 6.345, 2.97], [4.767, 8.414, 7.548], [9.409, 7.948, 10.229], [2.558, 10.305, 1.396], [4.354, 2.291, 0.07], [8.323, 7.387, 3.95], [0.538, 2.566, 5.258], [0.563, 1.333, 1.953]], "Si": [[7.449, 3.179, 7.851], [0.984, 4.108, 9.118], [7.632, 6.091, 7.857], [8.747, 10.58, 7.123], [5.196, 6.514, 9.675], [4.124, 9.83, 8.043], [4.149, 7.442, 6.371], [7.702, 2.353, 0.044], [2.876, 9.397, 2.656], [9.001, 0.179, 4.274], [5.419, 8.424, 1.416], [3.119, 9.837, 5.405], [10.24, 8.796, 0.444], [0.042, 9.143, 5.621], [9.092, 6.732, 5.238], [3.132, 2.311, 9.823], [5.053, 5.037, 4.953], [9.754, 5.135, 2.999], [1.137, 7.144, 2.24], [3.167, 4.771, 2.673], [1.412, 2.446, 6.637], [10.042, 2.174, 2.134]]}}, "run_times": ["melt and quench on the learned potential PET-MAD-S 1.6 (with VASP's single points, to correct its pressure), 6 runs (98 to 103 atoms): 6,030 to 7,673 s each on 4 vCPUs (AMD EPYC).", "r²SCAN+rVV10 relaxation in VASP, 6 runs (98 to 103 atoms): 212 to 540 s each on 16 vCPUs (AMD EPYC, Intel Xeon).", "r²SCAN response to a field in VASP, 4 runs (101 to 103 atoms): 1,126 to 1,630 s each on 16 vCPUs (AMD EPYC).", "r²SCAN+rVV10 force constants in VASP, 4 runs (101 to 103 atoms): 408 to 841 s each on 16 vCPUs (AMD EPYC).", "r²SCAN+rVV10 elastic constants in VASP, 5 runs (98 to 103 atoms): 716 to 1,511 s each on 16 vCPUs (AMD EPYC).", "HSE06 levels in VASP, 4 runs (101 to 103 atoms): 93 to 188 s each on 16 vCPUs (AMD EPYC).", "r²SCAN optical spectrum in VASP, 4 runs (101 to 103 atoms): 401 to 629 s each on 16 vCPUs (AMD EPYC).", "r²SCAN response to a field in VASP (again, by damped steps, as the Born charges had missed their sum rule) (103 atoms): 2,940 s on 16 vCPUs (AMD EPYC).", "r²SCAN+rVV10 elastic constants in VASP, with no result: 584 s on 16 vCPUs (Intel Xeon)."]}